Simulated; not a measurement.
{"formula": "Ag2BiMnS4", "space_group": "Pmn2_1", "property": "relaxed structure and formation energy", "method": {"name": "r²SCAN", "program": "dft", "known_error": "On magnetic metals in our tests, it missed measured formation enthalpies by 0.08 eV per atom and volumes by 2% on average. Its competing phases and elements may have used any of our builds. Put on one zero, their energies agreed within 0.13 meV per atom in nine of ten, but about one magnetic run in fifty ended in another state."}, "notes": ["A learned potential took the relaxation's first steps, and DFT finished it. No distortion of lower symmetry was looked for, except any that an order of spins or orbitals brings, so the crystal may be unstable against one.", "The values with spin–orbit coupling rest on a further run, with no atom moved and the spins started along c. All the others leave it out. In our tests on four compounds of Pb, formation energies lay 0.12 eV per atom below measured enthalpies on average without the coupling, and 0.03 below with it.", "The hull is built from a list of measured and predicted phases of these elements, in the same method. Most of those were relaxed by a learned potential and then loosely by DFT, which in a few left the potential's cell as it was.", "In our tests the cohesive energies of 22 transition metals missed by 0.4 eV per atom on average, and a compound carries its elements' errors in proportion.", "Without spin–orbit coupling, which lowers free atoms of Tl, Pb, Bi and Po, the cohesive energy is too high.", "The states at the Fermi level are averaged over about 0.1 eV.", "A label such as S1 counts that element's sites, in the structure's order.", "Our list of phases has no other structure of this formula, so none was compared.", "Without a U, r²SCAN can turn an insulating sulfide or selenide with moments into a metal, as r²SCAN did GaV₄S₈ in our tests, though most such metals had no gap in HSE06 either.", "r²SCAN can give a metal moments that are too large, or that the real one lacks, and can choose the wrong order."], "values": {"formation_energy_eV_per_atom": -0.384, "energy_above_hull_meV_per_atom": 89, "cohesive_energy_eV_per_atom": 3.27, "band_gap_eV": 0.0, "states_at_fermi_level_per_eV_per_atom": 0.3, "unenhanced_sommerfeld_coefficient_mJ_per_K2_per_mol_of_atoms": 0.7, "density_g_per_cm3": 5.2, "volume_Å3_per_atom": 24.27, "magnetic_order": "ferromagnetic", "kind_of_order_is_decided_in_this_method": true, "net_moment_μB_per_formula_unit": 4.0, "formation_energy_with_spin_orbit_eV_per_atom": -0.349, "band_gap_with_spin_orbit_eV": 0.0, "states_at_fermi_level_with_spin_orbit_per_eV_per_atom": 0.29, "dimensions_of_bonding": 3, "is_polar": true, "nearest_neighbours_Å": {"Mn–S": 2.29, "Ag–S": 2.53, "Bi–S": 2.6}, "neighbours": {"Ag": "4 S (1 at 2.53, 2 at 2.55 and 1 at 2.56 Å) [AgS₄ tetrahedron, angles 103 to 114°]", "Bi": "4 S (1 at 2.60, 1 at 2.62 and 2 at 2.73 Å) [BiS₄, with angles of 101, 103, 109 and 128°]", "Mn": "4 S (2 at 2.29, 1 at 2.34 and 1 at 2.37 Å) [MnS₄ tetrahedron, angles 105 to 113°]", "S1": "1 Mn at 2.34 Å, 2 Ag at 2.55 Å and 1 Bi at 2.62 Å", "S2": "1 Mn at 2.37 Å, 2 Ag at 2.56 Å and 1 Bi at 2.60 Å", "S3": "1 Mn at 2.29 Å, 2 Ag at 2.53 and 2.55 Å and 1 Bi at 2.73 Å"}, "shortest_distances_of_other_pairs_Å": {"Ag–Bi": 3.93, "Ag–Mn": 3.99}, "lowest_mixture_of_other_formulas": [{"formula": "AgBiS2", "space_group": "P3_121", "share_of_atoms": 0.5, "formation_energy_eV_per_atom": -0.32, "structure_is_from": "our own calculations"}, {"formula": "AgMn2S4", "space_group": "Fd-3m", "share_of_atoms": 0.292, "formation_energy_eV_per_atom": -0.697, "structure_is_by_analogy": true}, {"formula": "Ag2S", "space_group": "Cmcm", "share_of_atoms": 0.125, "formation_energy_eV_per_atom": -0.125, "structure_is_from": "the Materials Project"}, {"formula": "MnS", "space_group": "F-43m", "share_of_atoms": 0.083, "formation_energy_eV_per_atom": -1.12, "structure_is_from": "the Materials Project"}], "energy_above_that_mixture_meV_per_atom": 89}, "structure": {"cell": {"a": 8.552, "b": 6.875, "c": 6.606}, "sites": [["Ag", "4b", 0.2511, 0.1829, 0], ["Bi", "2a", 0, 0.2985, 0.4945], ["Mn", "2a", 0, 0.6719, 0.0068], ["S", "2a", 0, 0.352, 0.8878], ["S", "2a", 0, 0.6553, 0.3648], ["S", "4b", 0.2129, 0.8341, 0.88]], "relaxed_in": "r²SCAN", "before_relaxation": {"source": "a calculated one from the Alexandria database", "space_group": "Pmn2_1", "cell": {"a": 8.481, "b": 6.944, "c": 6.682}, "sites": [["Ag", "4b", 0.2499, 0.1807, 0], ["Bi", "2a", 0, 0.3092, 0.4935], ["Mn", "2a", 0, 0.6742, 0.0025], ["S", "2a", 0, 0.3605, 0.89], ["S", "2a", 0, 0.6633, 0.3521], ["S", "4b", 0.2121, 0.8342, 0.8776]]}}, "notes_on_the_results": {"notes": ["Through its 4 S, Ag shares corners with 4 Ag (Ag–S–Ag 110 to 115°), 4 Bi and 4 Mn. Through its 4 S, Bi shares corners with 8 Ag and 4 Mn. Through its 4 S, Mn shares corners with 8 Ag and 4 Bi.", "The formation energy is relative to fcc Ag, rhombohedral Bi, antiferromagnetic δ-Mn (lower in r²SCAN than its usual form) and orthorhombic S₈.", "The MnS in the mixture lies 45 meV per atom below its usual form, which is in space group Fm-3m (COD 9008675).", "It has no gap, as the valence and conduction bands overlap, by at least 0.64 eV.", "With spin–orbit coupling it has no gap, as the valence and conduction bands, of both spins together, overlap by at least 0.62 eV. Without it there is none, as they overlap by at least 0.64 eV. The two overlaps come from different k-points, so a change in them needn't all be the coupling's."]}, "run_times": {"relaxation_and_ground_state": ["The learned potential PET-OMat, first guess at the structure, which DFT may not use (16 atoms): 7 s on 4 vCPUs (Intel Xeon).", "r²SCAN single point (16 atoms, 36 k-points, spin-polarised): 36 s on 4 vCPUs (AMD EPYC).", "r²SCAN single point, 13 runs (spin-polarised): from 16 s (16 atoms, 108 k-points, light settings) to 2.0 min (64 atoms, 32 k-points, light settings) on 16 vCPUs (AMD EPYC), summing to 9.6 min.", "r²SCAN relaxation, 2 runs (spin-polarised): 49 s (16 atoms, 96 k-points, 7 steps) and 61 s (32 atoms, 48 k-points, 6 steps) on 16 vCPUs (AMD EPYC).", "r²SCAN single point with band energies, 3 runs (16 atoms, 240 k-points, spin-polarised): from 36 s (bands at 8 k-points) to 78 s (bands at 128 k-points) on 16 vCPUs (AMD EPYC), summing to 2.6 min.", "r²SCAN single point with density of states (16 atoms, 54 k-points, 432-point k-mesh for the density of states, spin-polarised): 37 s on 16 vCPUs (AMD EPYC).", "r²SCAN+SOC single point with density of states (16 atoms, 54 k-points, 432-point k-mesh for the density of states): 89 s on 16 vCPUs (AMD EPYC).", "r²SCAN+SOC single point with band energies (16 atoms, 54 k-points, bands at 16 k-points): 41 s on 16 vCPUs (AMD EPYC).", "Together these used 4.6 vCPU-hours."]}}